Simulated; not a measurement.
{"formula": "Na2TlCl3", "space_group": "Pmc2_1", "property": "refractive index and optical absorption", "method": {"name": "r²SCAN with spin–orbit coupling, by independent particles, with the shift that would give HSE06's gap without the coupling, and without excitons, local fields or phonons", "program": "dft", "known_error": "In our tests it missed 15 measured gaps of compounds of Tl, Pb or Bi by 0.4 eV on average, mostly too low, and eight refractive indices were 4% too high."}, "notes": ["Each transition is smeared by 0.1 eV, which limits how well an onset is placed.", "In our tests on five halides of Tl or Pb, HSE06's gap with the coupling was 0.4 to 1.0 eV narrower than the measured one.", "The remaining notes are on the crystal's structure and ground state.", "Without spin–orbit coupling, the gap in r²SCAN+rVV10 of a halide of Tl or Pb is typically about 10% too narrow.", "With spin–orbit coupling a gap in r²SCAN+rVV10 is usually too narrow, so it needn't be nearer the real one than the gap without."], "values": {"refractive_index_at_long_wavelengths": 1.83, "electronic_permittivity": 3.36, "refractive_index_at_589_nm": 1.89, "refractive_index_at_589_nm_by_polarisation": {"along a": 1.89, "along b": 1.88, "along c": 1.89}, "birefringence_at_long_wavelengths": 0.015, "birefringence_at_589_nm": 0.018, "abbe_number": 22, "onset_of_direct_absorption_at_1_per_μm_eV": 4.2, "onset_above_band_gap_eV": 0.42, "onset_of_direct_absorption_at_10_per_μm_eV": 4.53, "direct_absorption_at_589_nm_per_μm": 0, "efficiency_of_an_ideal_solar_cell_0.5_μm_thick_by_direct_absorption_percent": 0.0}, "structure": {"cell": {"a": 3.857, "b": 11.008, "c": 7.055}, "sites": [["Na", "2a", 0, 0.2154, 0], ["Na", "2b", 0.5, 0.4917, 0.4909], ["Tl", "2a", 0, 0.1433, 0.5034], ["Cl", "2a", 0, 0.3983, 0.7438], ["Cl", "2b", 0.5, 0.0701, 0.8408], ["Cl", "2b", 0.5, 0.3042, 0.2331]], "relaxed_in": "r²SCAN+rVV10", "starting_structure": "a calculated one from the Alexandria database"}, "ground_state": {"method": "r²SCAN+rVV10", "program": "dft", "energy_above_hull_meV_per_atom": 59, "magnetic_order": "none"}, "notes_on_the_results": {"notes": ["Every transition is moved up by 0.45 eV, which without the coupling would make the least direct gap 4.55 eV, as in HSE06. The coupling narrows r²SCAN's least direct gap by 0.35 eV, to 3.75 eV, which the shift makes 4.20 eV. It narrows r²SCAN's band gap by 0.32 eV, and the same change turns the 4.09 eV in HSE06 into 3.77 eV.", "The polarisations' onsets lie close together: their spread, from where one reaches 1 per μm to where all do, is 0.07 eV.", "Up to 11 eV, the mean ε₂, smoothed by 0.1 eV, has peaks of 2.8 at 5.0 eV, 3.9 at 6.1 eV and 4.3 at 10.7 eV.", "Without the coupling, by the same functional and shift, absorption would reach 1 per μm at 4.55 eV, which is 0.46 eV above its band gap of 4.09 eV; the spread between polarisations would be 0.30 eV; the index at 589 nm would be 1.86; the Abbe number would be 24.5; a film's efficiency would be 0.0%."]}, "run_times": {"this_property": ["r²SCAN single point, 2 runs (12 atoms): 11 s (30 k-points) and 21 s (120 k-points) on 4 vCPUs (Intel Xeon).", "r²SCAN single point with band energies (12 atoms, 30 k-points, bands at 73 k-points): 12 s on 16 vCPUs (Intel Xeon).", "r²SCAN single point with band energies, 2 runs (12 atoms, 30 k-points): 10 s (bands at 20 k-points) and 11 s (bands at 8 k-points) on 4 vCPUs (Intel Xeon).", "HSE06 single point with band energies (12 atoms, 30 k-points, bands at 6 k-points): 15 s on 16 vCPUs (Intel Xeon).", "r²SCAN+SOC single point with band energies (12 atoms, 30 k-points, with a search for the band edges over many further k-points): 18 s on 16 vCPUs (Intel Xeon).", "r²SCAN+SOC single point with independent-particle optics (12 atoms, 72 k-points, 1,944-point k-mesh for the optics, 214 bands): 13 min on 16 vCPUs (Intel Xeon).", "r²SCAN single point with independent-particle optics (12 atoms, 72 k-points, 1,944-point k-mesh for the optics, 107 bands): 2.2 min on 16 vCPUs (AMD EPYC).", "r²SCAN single point with independent-particle optics (12 atoms, 60 k-points, 30-point k-mesh for the optics, 107 bands, k·p interpolation between the k-points): 79 s on 4 vCPUs (Intel Xeon).", "Together these used 4.4 vCPU-hours."]}}